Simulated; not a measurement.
{"formula": "Y3Ni8Pd", "space_group": "R3m", "property": "orbital make-up of the electronic states", "method": {"name": "r²SCAN, with Löwdin's projections of the states", "program": "our DFT code", "known_error": "In our tests on 61 crystals, our DFT code and VASP agreed within 0.05 eV on a centre and 1 point on a share nine times in ten, but another choice of orbitals often changes a share by 10 to 60% of itself, and typically moves a centre by 0.1 eV, or by 0.3 for an early metal's d and 0.7 for a metal's p."}, "notes": ["Our DFT code projects the states on free atoms' orbitals, made orthogonal by Löwdin's method, and our own script averages over energy, so counts and shares are approximate.", "A shell's centre is the mean energy of the middle 80% of its filled states, over all its element's atoms, and its marks are the means around their 10% and 90% points. Its count includes its share of the bonds, so a formally empty shell has one too.", "Energies are from the Fermi level, and states are counted down to −12 eV, or −17 for Y 4d. A shell may have gaps between its marks, so its centre is a mean and needn't be a level. Weight in a distant band can pull a mark far out, and the centre too.", "Densities of states are of both spins, and are converged to about 5%, except beside narrow peaks and in dips. Those at the Fermi level are averaged over about 0.1 eV, so beside a steep edge they take in its tail.", "The rest of the states lies in shells that aren't named, such as most elements' outer s, or in no orbital, as between the atoms. Most metals' empty p shells aren't projected on, so their neighbours' counts and shares take in part of that weight.", "The d shell of Y is wide enough to take in part of the neighbours' states, so its weight in the filled states and at the Fermi level can be too high."], "caution": "The crystal's structure or ground state is in some doubt; see the notes after the results.", "values": {"filled_shells": {"Y 4d": {"electrons_per_atom": 2.3, "centre_eV": -2.6, "lower_mark_eV": -4.6, "upper_mark_eV": -0.6}, "Ni 3d": {"electrons_per_atom": 8.9, "centre_eV": -1.79, "lower_mark_eV": -3.2, "upper_mark_eV": -0.6}, "Pd 4d": {"electrons_per_atom": 9.4, "centre_eV": -2.74, "lower_mark_eV": -4.1, "upper_mark_eV": -0.9}}, "states_at_the_fermi_level_per_eV_per_atom": 0.83, "mean_states_per_eV_per_atom_in_ranges_from_the_fermi_level": {"−1.5 to 0 eV": 1.9, "−0.3 to 0 eV": 0.99, "0 to 0.3 eV": 0.62, "0 to 1.5 eV": 0.55}, "shares_at_the_fermi_level_percent": {"Ni 3d": 66, "Y 4d": 15, "Pd 4d": 3, "the rest": 16}, "states_at_the_fermi_level_per_eV_per_atom_of_its_element": {"Y 4d": 0.5, "Ni 3d": 0.82, "Pd 4d": 0.25}}, "structure": {"cell": {"a": 4.947, "c": 24.354}, "sites": [["Y", "3a", 0, 0, 0], ["Y", "3a", 0, 0, 0.1308], ["Y", "3a", 0, 0, 0.5189], ["Ni", "3a", 0, 0, 0.3201], ["Ni", "3a", 0, 0, 0.82], ["Ni", "9b", 0.1676, 0.8324, 0.4026], ["Ni", "9b", 0.1687, 0.8313, 0.9037], ["Pd", "3a", 0, 0, 0.6381]], "relaxed_in": "r²SCAN", "starting_structure": "a calculated one from the Alexandria database"}, "ground_state": {"method": "r²SCAN", "program": "our DFT code", "energy_above_hull_meV_per_atom": 55, "magnetic_order": "ferromagnetic"}, "notes_on_the_results": {"notes": ["Within 1.5 eV of the Fermi level the density of states, per eV and atom and averaged over about 0.1 eV, is highest (2.88) at −0.90 eV. Within 1.5 eV of the Fermi level it is lowest (0.42) at +0.45 eV.", "The remaining notes are on the crystal's structure and ground state.", "DFT often gives a metal weak moments that the real one lacks, so this one's may not be real."]}, "run_times": {"this_property": ["Our DFT code, r²SCAN single point with density of states (12 atoms, 9×9×9 k-mesh, 16×16×16 k-mesh for the density of states, spin-polarised): 5.8 min on 16 vCPUs (Intel Xeon)."]}}